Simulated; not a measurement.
{"material": "amorphous SiO₂/largely crystalline HfO₂ with an oxide layer of Po", "family": "dipole layers between amorphous silica and largely crystalline hafnia", "design": {"dopant": "Po", "codopant": null, "share": 50}, "added_cations_1e14_per_cm2": {"Po": 7.26}, "method": "Learned potentials made this structure. NEP89 quenched the two films, and PET-MAD relaxed them, and then, with every mass set to 25 u, melted the middle of the stack at 5000 K, held it at 3200 K for 4.5 ps, cooled it to 1400 K in 9 ps and then to 100 K, and relaxed it. r²SCAN at 500 eV (PAW, Γ point, dipole correction) then relaxed it for up to 12 steps, towards 0.12 eV/Å. Atoms tagged 0 stayed where the potentials put them, and those tagged 2 moved as one body. The undoped stacks' and crystalline oxides' values were calculated beforehand in the DFT code, with the same PAW files. A threshold shift is the vacuum step of a blank, which is the same stack with a layer of HfO₂, less this stack's.", "check_against_measurements": "This method missed its check: for six elements, differences between mean shifts were 0.32 V off, where 0.25 was allowed and predicting no change gives 0.44. That supports a large change's direction, and not its size. The other quantities are unchecked. No measured shift was compared for Po.", "limits": "There is no silicon channel, gate metal or fixed charge, and the layer was put at the interface by hand. The potentials have no explicit long-range electrostatics. PET-MAD's energies favour large dipoles more than r²SCAN's do, so it probably exaggerates differences between layers. The slab's free faces can set its gap. The melt's height is fixed by an assumed volume for each oxide, which the added thickness mostly repeats.", "note": "This is one small glass. Its step scatters from glass to glass by 0.6 to 1.2 V, depending on the layer, so only the mean of many is a prediction. A state's shares are as the DFT code divides it among the atoms, and another division would give other shares.", "zero_of_the_shifts": "The blank only adds HfO₂ to HfO₂, which should shift nothing, yet its vacuum step lies 0.26 ± 0.05 V from that of the stack with no layer, for an unknown cause. So the zero of these shifts is unsure by about that much, and those from the blank were mostly more negative than the measured ones.", "threshold_shift_of_all_cells_V": {"mean": -0.785, "standard_error": 0.059, "cells": 126, "mean_from_the_stack_with_no_layer": -0.517}, "r2SCAN": {"vacuum_step_hafnia_less_silica_eV": 1.206, "slab_gap_eV": 1.665, "highest_filled_state_shares": {"O": 0.93, "Si": 0.0, "Hf": 0.05, "Po": 0.02}, "lowest_empty_state_shares": {"O": 0.47, "Si": 0.03, "Hf": 0.0, "Po": 0.49}, "threshold_shift_V": -1.66, "largest_force_left_eV_per_angstrom": 0.491, "dopants": {"Po": {"effective_coordination_number": 3.6, "oxygen_bond_angstrom": 2.096, "share_of_its_oxygens_on_Si": 0.28, "share_of_its_oxygens_on_Hf": 0.56}}, "Si_O_Si_bridges": 42, "oxygens_on_one_Si": 12, "O_O_bonds": 0}, "structure_from_the_learned_potentials": {"cell_angstrom": [10.5, 10.5, 30.0], "elements": "O O Si Si Si O O O Si O O Si O O Si O Si O Si Si O O O O O Si O Si O O O O Si O Si Si O O Si O O O O Si O O O O O O Si O O Si O O O O O O Si O Si O Si Si O O O Si Si O O O O O O O Hf O O Hf O Hf O Hf Hf O Hf O Hf Hf O O Hf O O O Hf O O O O O O Hf O O Hf O O Hf O O Hf O Hf O Hf O Hf Hf Hf O Hf O Hf O O O Hf O O O O O O O O O Hf O O Hf Po O O Po Po O O O O O Po Po Po O O Po O O Po O O O O O", "tags": "111000111001100110111010000111100000001000100111101011110011111010111000221111211121221112211211222122211221112111112111122122111212121122111112111111111111111111111111", "positions_angstrom": [[1.248, 1.108, 10.521], [9.307, 0.34, 10.963], [4.775, 6.305, 11.534], [5.177, 0.056, 6.98], [10.236, 8.836, 7.366], [8.065, 0.122, 8.679], [10.149, 2.818, 11.454], [4.316, 2.839, 13.584], [5.853, 9.996, 12.25], [1.141, 4.42, 7.76], [4.697, 5.555, 5.8], [0.014, 1.225, 11.518], [7.014, 8.966, 12.75], [2.021, 5.082, 5.395], [1.091, 3.98, 6.193], [3.767, 1.043, 10.288], [5.998, 7.319, 16.013], [6.965, 6.523, 6.943], [8.939, 9.849, 9.764], [4.775, 4.066, 9.424], [1.238, 5.996, 9.86], [5.476, 10.496, 8.543], [9.267, 7.996, 13.914], [4.266, 1.364, 6.581], [8.49, 2.088, 6.95], [3.159, 6.142, 5.925], [2.283, 10.496, 5.61], [5.309, 1.007, 9.814], [5.009, 4.822, 10.836], [2.539, 9.333, 9.969], [5.831, 7.207, 10.644], [9.384, 10.019, 6.57], [2.674, 8.983, 6.123], [4.204, 9.258, 6.701], [2.622, 1.268, 6.593], [8.585, 3.684, 6.607], [8.774, 4.814, 7.787], [2.877, 6.382, 7.513], [2.419, 0.437, 9.666], [6.706, 0.15, 6.374], [2.934, 7.616, 5.242], [1.292, 8.655, 6.955], [3.082, 9.061, 17.218], [8.154, 0.487, 7.101], [1.854, 2.555, 6.015], [8.023, 8.731, 10.408], [3.175, 4.33, 9.194], [4.494, 9.213, 11.859], [10.141, 5.276, 12.273], [9.471, 7.399, 7.173], [3.495, 1.915, 14.65], [7.084, 4.106, 6.016], [8.092, 6.461, 9.416], [1.546, 10.204, 13.626], [6.287, 0.392, 10.932], [5.61, 0.544, 13.378], [10.009, 3.853, 5.76], [5.543, 4.683, 8.163], [4.888, 6.109, 13.085], [6.265, 3.898, 15.281], [7.77, 7.693, 13.431], [2.058, 5.733, 13.359], [3.067, 8.663, 11.381], [2.164, 1.002, 8.153], [7.423, 7.286, 10.633], [2.068, 5.464, 8.576], [0.4, 0.711, 12.989], [5.516, 2.604, 9.524], [1.952, 5.566, 16.056], [8.352, 6.4, 7.806], [6.032, 5.204, 6.69], [10.206, 9.215, 8.947], [9.412, 3.366, 23.114], [1.906, 10.227, 22.495], [5.425, 9.232, 20.129], [2.268, 3.719, 18.829], [0.192, 5.716, 18.964], [7.758, 7.534, 19.276], [3.348, 8.627, 22.944], [10.343, 5.219, 21.354], [2.221, 1.588, 17.6], [6.246, 4.106, 17.178], [9.99, 8.711, 24.758], [6.007, 3.827, 21.767], [1.937, 1.632, 24.42], [3.118, 1.591, 22.757], [6.238, 2.283, 14.106], [5.07, 5.784, 21.802], [5.865, 0.348, 16.942], [4.166, 3.409, 22.91], [8.723, 1.448, 22.909], [0.653, 0.148, 20.842], [2.934, 8.252, 21.033], [6.847, 4.783, 23.654], [6.008, 0.003, 21.788], [7.965, 10.262, 17.581], [9.803, 7.061, 22.873], [7.249, 7.774, 24.685], [5.974, 6.647, 23.733], [6.7, 2.131, 17.669], [9.917, 10.202, 22.619], [1.541, 3.583, 22.62], [2.018, 8.679, 24.574], [6.837, 2.017, 22.249], [7.669, 9.075, 21.278], [0.663, 6.953, 24.334], [1.76, 6.843, 22.635], [10.342, 2.909, 18.871], [6.266, 7.438, 20.719], [2.454, 5.109, 20.858], [1.929, 5.058, 24.643], [3.677, 1.963, 19.415], [4.587, 0.5, 18.413], [7.726, 0.735, 19.937], [8.583, 9.367, 19.54], [7.669, 3.038, 12.869], [8.756, 5.271, 22.875], [4.845, 3.656, 19.861], [0.751, 3.617, 20.602], [2.388, 2.926, 15.28], [1.064, 6.859, 20.587], [3.06, 5.204, 22.934], [0.548, 3.415, 24.314], [10.415, 8.595, 20.387], [8.419, 8.57, 23.28], [9.932, 1.45, 24.602], [3.715, 8.634, 19.162], [7.677, 4.537, 21.156], [4.309, 4.561, 17.343], [7.416, 10.364, 23.278], [3.677, 5.33, 19.149], [9.953, 5.241, 24.655], [2.103, 1.844, 20.808], [5.433, 8.419, 22.496], [7.474, 6.888, 22.312], [2.412, 6.961, 18.988], [3.978, 6.794, 23.995], [4.344, 0.051, 23.182], [6.643, 6.161, 16.983], [10.086, 1.835, 21.282], [8.618, 1.837, 18.493], [7.302, 0.964, 15.311], [4.544, 1.283, 21.052], [0.724, 10.3, 24.208], [8.556, 4.171, 11.534], [1.966, 9.052, 12.528], [5.985, 8.854, 16.534], [1.167, 3.374, 17.08], [3.692, 5.247, 14.902], [9.796, 1.427, 16.642], [2.821, 0.613, 13.979], [3.332, 7.049, 11.143], [6.908, 7.188, 14.663], [8.128, 4.101, 18.085], [1.421, 10.146, 17.456], [0.335, 7.07, 15.242], [1.551, 4.823, 11.673], [0.91, 9.607, 14.973], [9.69, 5.541, 15.944], [8.964, 10.29, 15.727], [10.092, 0.242, 19.052], [4.964, 6.878, 19.218], [8.946, 6.029, 17.942], [7.865, 6.626, 12.089], [4.433, 6.961, 15.711], [10.049, 8.185, 16.824], [4.702, 1.474, 15.681], [2.153, 10.099, 19.423]]}, "structure_after_r2SCAN": {"cell_angstrom": [10.5, 10.5, 30.0], "elements": "O O Si Si Si O O O Si O O Si O O Si O Si O Si Si O O O O O Si O Si O O O O Si O Si Si O O Si O O O O Si O O O O O O Si O O Si O O O O O O Si O Si O Si Si O O O Si Si O O O O O O O Hf O O Hf O Hf O Hf Hf O Hf O Hf Hf O O Hf O O O Hf O O O O O O Hf O O Hf O O Hf O O Hf O Hf O Hf O Hf Hf Hf O Hf O Hf O O O Hf O O O O O O O O O Hf O O Hf Po O O Po Po O O O O O Po Po Po O O Po O O Po O O O O O", "tags": "111000111001100110111010000111100000001000100111101011110011111010111000221111211121221112211211222122211221112111112111122122111212121122111112111111111111111111111111", "positions_angstrom": [[1.325, 1.407, 10.525], [9.414, 0.487, 10.873], [4.815, 6.534, 11.524], [5.177, 0.056, 6.98], [10.236, 8.836, 7.366], [8.065, 0.122, 8.679], [10.044, 2.999, 11.329], [4.397, 3.244, 13.558], [5.907, 10.269, 12.31], [1.141, 4.42, 7.76], [4.697, 5.555, 5.8], [0.03, 1.459, 11.458], [7.013, 9.198, 12.829], [2.021, 5.082, 5.395], [1.091, 3.98, 6.193], [3.819, 1.187, 10.242], [6.16, 7.691, 16.06], [6.965, 6.523, 6.943], [8.996, 9.925, 9.773], [4.782, 4.147, 9.464], [1.27, 6.082, 9.838], [5.476, 10.496, 8.543], [9.351, 8.277, 13.832], [4.266, 1.364, 6.581], [8.49, 2.088, 6.95], [3.159, 6.142, 5.925], [2.283, 10.496, 5.61], [5.358, 1.082, 9.786], [5.017, 5.046, 10.788], [2.516, 9.521, 10.091], [5.848, 7.437, 10.593], [9.384, 10.019, 6.57], [2.674, 8.983, 6.123], [4.204, 9.258, 6.701], [2.622, 1.268, 6.593], [8.585, 3.684, 6.607], [8.774, 4.814, 7.787], [2.877, 6.382, 7.513], [2.433, 0.598, 9.709], [6.706, 0.15, 6.374], [2.934, 7.616, 5.242], [1.292, 8.655, 6.955], [3.29, 9.637, 17.122], [8.154, 0.487, 7.101], [1.854, 2.555, 6.015], [8.146, 8.829, 10.519], [3.18, 4.348, 9.202], [4.51, 9.493, 12.003], [10.099, 5.447, 12.266], [9.471, 7.399, 7.173], [3.521, 2.335, 14.585], [7.084, 4.106, 6.016], [8.075, 6.556, 9.411], [1.578, 10.592, 13.639], [6.343, 0.449, 10.873], [5.79, 0.982, 13.276], [10.009, 3.853, 5.76], [5.543, 4.683, 8.163], [4.989, 6.356, 13.059], [6.159, 4.225, 15.478], [7.838, 7.931, 13.442], [1.891, 6.297, 13.305], [3.097, 8.908, 11.513], [2.164, 1.002, 8.153], [7.439, 7.429, 10.638], [2.068, 5.464, 8.576], [0.378, 1.004, 12.954], [5.581, 2.701, 9.584], [2.029, 6.12, 16.063], [8.352, 6.4, 7.806], [6.032, 5.204, 6.69], [10.206, 9.215, 8.947], [9.658, 3.992, 23.038], [2.152, 10.853, 22.419], [5.693, 9.808, 20.029], [2.4, 4.25, 18.761], [0.361, 6.248, 18.93], [7.978, 8.036, 19.242], [3.595, 9.253, 22.867], [10.583, 5.816, 21.317], [2.319, 2.068, 17.564], [6.272, 4.503, 17.425], [10.237, 9.336, 24.682], [6.29, 4.461, 21.804], [2.183, 2.258, 24.344], [3.364, 2.216, 22.681], [6.282, 2.719, 14.179], [5.308, 6.385, 21.761], [5.924, 0.752, 16.898], [4.412, 4.035, 22.833], [8.97, 2.074, 22.833], [0.858, 0.755, 20.794], [3.203, 8.849, 20.965], [7.094, 5.409, 23.578], [6.292, 0.632, 21.7], [8.081, 10.756, 17.616], [10.049, 7.686, 22.796], [7.496, 8.399, 24.609], [6.22, 7.273, 23.657], [6.74, 2.507, 17.679], [10.163, 10.828, 22.542], [1.788, 4.208, 22.544], [2.264, 9.304, 24.497], [7.088, 2.663, 22.246], [7.883, 9.64, 21.223], [0.91, 7.579, 24.257], [2.006, 7.468, 22.559], [10.473, 3.457, 18.801], [6.44, 7.989, 20.673], [2.694, 5.736, 20.732], [2.176, 5.684, 24.567], [3.892, 2.541, 19.335], [4.661, 0.954, 18.399], [7.892, 1.313, 20.005], [8.779, 9.884, 19.505], [7.801, 3.52, 13.07], [9.003, 5.896, 22.798], [5.096, 4.287, 19.399], [0.955, 4.201, 20.554], [2.43, 3.352, 15.209], [1.226, 7.457, 20.557], [3.307, 5.829, 22.858], [0.795, 4.041, 24.238], [10.605, 9.169, 20.33], [8.666, 9.196, 23.204], [10.179, 2.076, 24.525], [3.941, 9.276, 19.125], [7.884, 5.191, 21.023], [4.272, 5.102, 17.131], [7.663, 10.989, 23.201], [3.668, 6.017, 18.949], [10.199, 5.867, 24.578], [2.346, 2.432, 20.724], [5.68, 9.044, 22.42], [7.71, 7.495, 22.24], [2.497, 7.642, 18.869], [4.225, 7.42, 23.919], [4.591, 0.677, 23.105], [6.712, 6.545, 17.093], [10.339, 2.472, 21.209], [8.717, 2.35, 18.495], [7.351, 1.366, 15.337], [4.85, 2.014, 20.955], [0.971, 10.926, 24.131], [8.573, 4.374, 11.53], [1.993, 9.345, 12.642], [6.239, 9.252, 16.506], [1.237, 3.809, 17.092], [3.818, 5.652, 15.088], [9.883, 1.909, 16.585], [2.837, 1.071, 13.832], [3.363, 7.307, 11.192], [7.077, 7.403, 14.731], [8.224, 4.471, 18.099], [1.588, 10.61, 17.441], [0.396, 7.509, 15.296], [1.562, 5.17, 11.789], [0.975, 10.099, 15.037], [9.793, 5.988, 16.012], [9.052, 10.748, 15.777], [10.23, 0.82, 19.029], [5.066, 7.439, 19.186], [9.039, 6.441, 18.028], [7.843, 6.813, 12.117], [4.598, 7.432, 15.69], [10.012, 8.696, 16.829], [4.696, 1.779, 15.613], [2.302, 10.631, 19.387]]}, "run_times": ["melt and quench of 2 cells with the learned potential PET-MAD, 64 runs (168 atoms): 2,073 to 5,626 s each on 4 vCPUs (AMD EPYC, Intel Xeon).", "r²SCAN relaxation, 128 runs (168 atoms): 518 to 2,267 s each on 16 vCPUs (AMD EPYC, Intel Xeon).", "HSE06 single point, 4 runs (168 atoms): 678 to 897 s each on 16 vCPUs (AMD EPYC)."]}